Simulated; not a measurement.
{"formula": "CuV6O15", "space_group": "P-1", "property": "relaxed structure and formation energy", "method": {"name": "r²SCAN+U (U = 1 eV on V)", "program": "dft", "known_error": "On oxides and halides with a U in our tests, it missed measured formation enthalpies by 0.03 eV per atom and volumes by 1% on average. Its competing phases and elements may have used any of our builds. Put on one zero, their energies agreed within 0.13 meV per atom in nine of ten, but about one magnetic run in fifty ended in another state."}, "notes": ["DFT took every step of the relaxation. No distortion of lower symmetry was looked for, except any that an order of spins or orbitals brings, so the crystal may be unstable against one.", "The hull is built from a list of measured and predicted phases of these elements, in the same method. Most of those were relaxed by a learned potential and then loosely by DFT, which in a few left the potential's cell as it was.", "The energies of the metals with a U, and of O₂, F₂ and Cl₂, each have a shift that is fitted to measured formation enthalpies.", "The states at the Fermi level are averaged over about 0.1 eV.", "A label such as V1 counts that element's sites, in the structure's order.", "The formation energy is relative to fcc Cu, V's fitted energy and O₂'s fitted energy.", "r²SCAN binds monovalent Cu in oxides too weakly against divalent Cu and the metal, by about 0.1 eV for each Cu atom in our test against measurement. So it makes Cu₂O unstable against CuO and Cu, though the real one is stable.", "r²SCAN+U can choose the wrong magnetic order, or give one to a crystal that really has none."], "caution": "Some of these results are doubtful; see the notes after them.", "values": {"formation_energy_eV_per_atom": -2.202, "energy_above_hull_meV_per_atom": 18, "band_gap_eV": 0.0, "states_at_fermi_level_per_eV_per_atom": 0.21, "unenhanced_sommerfeld_coefficient_mJ_per_K2_per_mol_of_atoms": 0.5, "density_g_per_cm3": 3.86, "volume_Å3_per_atom": 11.9, "magnetic_order": "ferrimagnetic", "kind_of_order_is_decided_in_this_method": false, "net_moment_μB_per_formula_unit": 0.0, "dimensions_of_bonding": 3, "is_polar": false, "nearest_neighbours_Å": {"V–O": 1.57, "Cu–O": 1.84}, "neighbours": {"Cu": "4 O at 1.84 to 2.08 Å [CuO₄, with angles of 86 to 157°]", "V1 and V6": "6 O (4 at 1.59 to 1.89 and 2 at 2.17 to 2.29 Å) [VO₆ octahedron, uneven bonds, angles 71 to 109°]", "V2 and V5": "5 O at 1.61 to 1.99 Å [distorted VO₅ square pyramid]", "V3": "6 O (1 at 1.57, 4 at 1.82 to 1.98 and 1 at 2.36 Å) [VO₆ octahedron, uneven bonds, angles 75 to 107°]", "V4": "6 O (1 at 1.62 and 5 at 1.89 to 2.15 Å) [VO₆ octahedron, uneven bonds, angles 77 to 103°]", "O1 and O2": "2 V at 1.78 to 1.79 Å (180° apart)", "O3 and O9": "1 V at 1.57 to 1.59 Å", "O4": "4 V (2 at 1.82 to 1.89 and 2 at 2.28 to 2.36 Å, the nearest two 153° apart)", "O5, O7, O12 and O14": "3 V at 1.88 to 2.00 Å", "O6": "3 V (1 at 1.77, 1 at 1.95 and 1 at 2.17 Å)", "O8, O10 and O16": "1 V at 1.61 to 1.63 Å and 1 Cu at 1.84 to 2.02 Å (V–O–Cu 138 to 156°)", "O11": "1 V at 1.61 Å and 1 Cu at 2.08 Å (V–O–Cu 142°)", "O13": "3 V (1 at 1.75, 1 at 1.99 and 1 at 2.18 Å)", "O15": "4 V at 1.86 to 2.29 Å"}, "shortest_distances_of_other_pairs_Å": {"V–V": 3.04, "Cu–V": 3.26, "Cu–Cu": 3.89}, "lowest_mixture_of_other_formulas": [{"formula": "CuV2O6", "space_group": "P-1", "share_of_atoms": 0.409, "formation_energy_eV_per_atom": -1.997, "structure_is_from": "the Materials Project"}, {"formula": "V3O7", "space_group": "C2/c", "share_of_atoms": 0.303, "formation_energy_eV_per_atom": -2.347, "structure_is_from": "the Materials Project"}, {"formula": "V6O13", "space_group": "C2/m", "share_of_atoms": 0.288, "formation_energy_eV_per_atom": -2.405, "structure_is_from": "the Materials Project"}], "energy_above_that_mixture_meV_per_atom": 18}, "structure": {"cell": {"a": 7.234, "b": 7.707, "c": 10.044, "alpha": 74.52, "beta": 90.55, "gamma": 76.72}, "sites": [["Cu", "2i", 0.3081, 0.0317, 0.6315], ["V", "2i", 0.056, 0.777, 0.1223], ["V", "2i", 0.1446, 0.4322, 0.4052], ["V", "2i", 0.1688, 0.326, 0.0957], ["V", "2i", 0.3324, 0.6649, 0.9126], ["V", "2i", 0.3603, 0.5867, 0.5923], ["V", "2i", 0.4406, 0.223, 0.8765], ["O", "1a", 0, 0, 0], ["O", "1d", 0.5, 0, 0], ["O", "2i", 0.0367, 0.8053, 0.2736], ["O", "2i", 0.0845, 0.6329, 0.95], ["O", "2i", 0.1183, 0.532, 0.5669], ["O", "2i", 0.1292, 0.4814, 0.2221], ["O", "2i", 0.1842, 0.2616, 0.917], ["O", "2i", 0.2196, 0.2096, 0.4623], ["O", "2i", 0.2289, 0.1307, 0.2045], ["O", "2i", 0.2925, 0.8666, 0.7995], ["O", "2i", 0.3279, 0.8086, 0.549], ["O", "2i", 0.318, 0.7357, 0.0901], ["O", "2i", 0.3684, 0.5205, 0.7735], ["O", "2i", 0.3752, 0.5018, 0.4214], ["O", "2i", 0.3981, 0.3826, 0.0408], ["O", "2i", 0.4277, 0.1863, 0.7246]], "relaxed_in": "r²SCAN+U (U = 1 eV on V)", "before_relaxation": {"source": "a calculated one from the Materials Project", "space_group": "P-1", "cell": {"a": 7.372, "b": 7.964, "c": 10.323, "alpha": 73.08, "beta": 90, "gamma": 76.67}, "sites": [["Cu", "2i", 0.2366, 0.055, 0.6366], ["V", "2i", 0.0564, 0.7723, 0.1159], ["V", "2i", 0.1427, 0.4336, 0.4051], ["V", "2i", 0.1662, 0.3322, 0.0965], ["V", "2i", 0.3342, 0.663, 0.9087], ["V", "2i", 0.3573, 0.5739, 0.5939], ["V", "2i", 0.4425, 0.2276, 0.8814], ["O", "1a", 0, 0, 0], ["O", "1d", 0.5, 0, 0], ["O", "2i", 0.0378, 0.7965, 0.2692], ["O", "2i", 0.0845, 0.6309, 0.9545], ["O", "2i", 0.1204, 0.5134, 0.5726], ["O", "2i", 0.1291, 0.4814, 0.2207], ["O", "2i", 0.1847, 0.2637, 0.9211], ["O", "2i", 0.198, 0.2096, 0.4646], ["O", "2i", 0.2188, 0.136, 0.2079], ["O", "2i", 0.2852, 0.8669, 0.7924], ["O", "2i", 0.3023, 0.7928, 0.5419], ["O", "2i", 0.3164, 0.7346, 0.0835], ["O", "2i", 0.3711, 0.5148, 0.776], ["O", "2i", 0.3765, 0.489, 0.4266], ["O", "2i", 0.3964, 0.3836, 0.0407], ["O", "2i", 0.4375, 0.1973, 0.7309]]}}, "notes_on_the_results": {"notes": ["The crystal's relaxation moved far from the starting structure.", "Through its 4 O, Cu shares corners with 4 V. Through its 5 to 6 O, each V shares edges with 2 to 5 V, and corners with 0 to 1 Cu and 3 to 4 V (V–O–V 112 to 180°).", "Started from a learned potential's guess instead, DFT relaxes the crystal into another form, which isn't clearly lower.", "No other structure of this formula was found to lie lower.", "The magnetic order is undecided, since the lowest states are too close to rank with confidence.", "In its magnetic order, a distortion shifts atoms by up to 0.04 Å, which is averaged out in the structure that is given.", "Occupations of the d shells' natural orbitals, out of 1 for each spin, with U = 1 eV on V: V1, majority 0.40, 0.38, 0.33, 0.31, 0.30 and minority 0.38, 0.32, 0.30, 0.29, 0.20; V2, majority 0.37, 0.34, 0.33, 0.32, 0.26 and minority 0.37, 0.34, 0.32, 0.31, 0.22; V3, majority 0.40, 0.35, 0.33, 0.32, 0.28 and minority 0.39, 0.32 × 2, 0.31, 0.18; V4, majority 0.84, 0.37, 0.30 × 2, 0.27 and minority 0.33, 0.26, 0.24, 0.23, 0.10. Other sites are left out.", "The electrons with a U may settle in several states, and this is the lowest that a search found in this cell.", "The crystal comes out as a metal with its U, which suits insulators: a U favours moments, and an order of charges or orbitals that would open a gap can be missed."]}, "run_times": {"relaxation_and_ground_state": ["The learned potential PET-OMat, first guess at the structure, which DFT may not use (44 atoms): 15 s on 4 vCPUs (AMD EPYC).", "r²SCAN+U single point, 57 runs: from 16 s (44 atoms, 18 k-points, spin-polarised) to 12 min (88 atoms, 96 k-points, spin-polarised) on 16 vCPUs (AMD EPYC), summing to 81 min.", "r²SCAN+U search for the lowest filling of the orbitals, 5 runs (spin-polarised, light settings): from 49 s to 6.9 min (both of those: 44 atoms, 6 k-points) on 16 vCPUs (AMD EPYC), summing to 12 min.", "r²SCAN+U relaxation, 19 runs: from 39 s (44 atoms, 36 k-points, spin-polarised, 3 steps) to 31 min (88 atoms, 96 k-points, spin-polarised, 20 steps) on 16 vCPUs (AMD EPYC), summing to 2.1 h.", "r²SCAN+U single point, 15 runs (spin-polarised, light settings): from 74 s (88 atoms, 6 k-points) to 6.9 min (88 atoms, 32 k-points) on 16 vCPUs (AMD EPYC), summing to 56 min.", "r²SCAN+U single point, 2 runs (44 atoms, 192 k-points, spin-polarised): 3.9 to 7.5 min each on 32 vCPUs (AMD EPYC).", "r²SCAN+U single point with band energies, 3 runs (44 atoms, 196 k-points, spin-polarised): from 3.4 min (bands at 30 k-points) to 7.2 min (bands at 280 k-points) on 16 vCPUs (AMD EPYC), summing to 15 min.", "Together these used 83 vCPU-hours."]}}